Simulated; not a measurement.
{"formula": "RbBr", "space_group": "Fm-3m", "property": "the optical frequencies, with the atoms that move in each", "method": {"name": "lattice dynamics at Γ, starting from the crystal as relaxed in HSE06+D3", "program": "our DFT code", "run_in": "HSE06+D3", "as_run": ["Our DFT code calculated the vibrations at Γ by perturbation theory in HSE06+D3, for the relaxed crystal."], "in_general": "The harmonic frequencies at the zone centre of the primitive cell are calculated in the ground state's own method and magnetic order, for a metal or an insulator. They leave out the longitudinal shift, anharmonicity and the rest of the zone, so they can't show that a crystal is stable. Against 15 or more crystals' measurements, r²SCAN's and HSE06's highest frequency was typically 2 or 3% off, more if soft. Our DFT code gives the force constants, or VASP the forces on displaced atoms, from which our own scripts take them. The scripts impose the crystal's symmetry and the acoustic sum rule, and find the modes."}, "notes": ["Our DFT code calculated the vibrations at Γ by perturbation theory in HSE06+D3, for the relaxed crystal."], "structure": {"cell": {"a": 6.788}, "sites": [["Rb", "4a", 0, 0, 0], ["Br", "4b", 0.5, 0.5, 0.5]], "relaxed_in": "HSE06+D3", "starting_structure": "a measured one from the Crystallography Open Database"}, "values": {"lowest_optical_vibration_at_Γ_in_cm⁻¹": 96, "highest_vibration_at_Γ_without_the_longitudinal_shift_in_cm⁻¹": 96}, "notes_on_the_results": {"notes": ["Optical vibrations at Γ in cm⁻¹: 96 (×3). Its kinetic energy is 52% Br and 48% Rb. In a polar crystal these are the transverse frequencies.", "Each element's frequency in cm⁻¹, if one of its atoms moved in every primitive cell, all in step, with the other atoms held, as a root mean square over sites and directions: Rb 67 and Br 69. The root mean square of all the frequencies at Γ, with the three acoustic ones as zero, is 68 cm⁻¹."]}, "run_times": {"this_calculation": ["Our DFT code, HSE06+D3 DFPT Γ-point phonons with their ground state (2 atoms, 5×5×5 k-mesh): 14 s on 16 vCPUs (Intel Xeon)."]}}